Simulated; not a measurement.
{"fragment": "MoOF2", "formula": "MoOF2", "face": "Mo(111)", "about": "Part of a network of reactions for the thermal atomic layer deposition of Mo on itself. The slab was cut from the crystal at rev-vdW-DF2's lattice (a = 3.149 Å), and is 9.7 Å thick, with its lowest 50% of atoms held. In rev-vdW-DF2 its surface energy is 8% above that of the lowest face that was tried, (110). In rev-vdW-DF2's tests of this slab with Cl, CO and an adatom, a finer k-mesh than the energies' moved an energy of adsorption by up to 0.03 eV (1.5%), a wider cell (where the site was the same) by 0.010 eV (0.6%), and more held layers by 0.06 eV (3.7%), where the percentages are of those energies' mean size.", "method": "Plane-wave PAW DFT. rev-vdW-DF2 made the structures and vibrations, from starts that learned potentials proposed, and r²SCAN+rVV10, optB88-vdW and RPBE are single points on those structures. optB88-vdW is close kin to rev-vdW-DF2, so their agreement shows little, and RPBE has no dispersion, so it binds large fragments too weakly. A star marks what is adsorbed. Each fragment is alone in its cell on a clean face, where a film that grows is crowded and rough. Energies are electronic, with no zero-point energy unless they say so. The slab is Mo84, with its lowest 42 atoms held, in a cell of 1.20 nm² by 25 Å, with a dipole correction. Its k-mesh is 2×2 shifted for structures and 3×3 shifted for energies, which are extrapolated from a Gaussian smearing of 0.2 eV. Each energy had a search for lower electronic states. rev-vdW-DF2's also tested for a magnet, and the other methods have spin only where it found one. Free molecules and solids were relaxed in rev-vdW-DF2 too, in cells and meshes of their own, and each method has one cutoff for them and the slab. Atoms count as bonded within 1.22 times the sum of their covalent radii plus 0.1 Å, and hollows of different stacking aren't told apart. Wavenumbers are with the slab held still, so by the reduced mass the stretch of a bond to one of its atoms is too low, by up to about half where that atom is much the lighter.", "search": "The learned potential PET-MAD relaxed 112 starts, which were made by docking it at random sites. It then tried 64 changes to the lowest. Another learned potential relaxed 144 more starts. DFT relaxed 3 of the proposed structures.", "known_errors": ["Against 9 binding energies of H, O and small molecules on Ru, Rh and Ir, derived from measurements, the mean absolute error was 0.33 eV (29% of the mean size) in rev-vdW-DF2, 0.49 (43%) in r²SCAN+rVV10, 0.33 (29%) in optB88-vdW and 0.29 (25%) in RPBE. In rev-vdW-DF2, all of them were too strong. RPBE's error is mostly that of NH₃ and two alkanes, which it binds too weakly or not at all. In rev-vdW-DF2, 7 differences between them of over 0.2 eV (0.61 on average) were 25% off, and 100% had the right sign. So rev-vdW-DF2 missed our pass mark (0.2 eV and 25%, with differences under 50% off and 85% right in sign). Trends between faces are barely tested. No measured case had a halogen, a precursor or a large ligand, or was on Mo or a compound.", "In all 26 whole reactions that were checked against tabulated enthalpies (of metal halides, carbonyls and RuO₄), all four methods put the way from the gaseous precursor to the film too far uphill, by a mean 1.6 to 1.9 eV a molecule (47% to 57% of the mean size). Their spread doesn't show this error, and how it's shared among the steps is unknown.", "A random 75 early fragments were searched again, about three times as hard and from another seed. In rev-vdW-DF2 that found a state over 0.1 eV lower (3% of a mean formation energy) in 6 of them, by at most 0.8 eV. The larger ones among them had had about 50 to 65 starts on PET-MAD, where later ones have 112."], "first_starts_that_became_something_else_on_PET-MAD": {"MoOF* + F*": 8}, "adsorption_energy_eV": {"reaction": "MoOF2(g) → MoOF2*", "unpaired_electrons_in_the_gas": 2, "rev-vdW-DF2": -6.04, "r²SCAN+rVV10": -6.42, "optB88-vdW": -5.95, "RPBE": -4.64, "range": "1.78 eV, 31% of their mean size (0.47 eV without RPBE)", "signs": "agree"}, "formation_energy_eV": {"reaction": "Mo(solid) + 2 HF(g) + H2O(g) → MoOF2* + 2 H2(g)", "rev-vdW-DF2": -4.63, "r²SCAN+rVV10": -5.09, "optB88-vdW": -4.87, "RPBE": -3.75, "range": "1.34 eV, 29% of their mean size (0.46 eV without RPBE)", "signs": "agree"}, "desorption": {"about": "Whole, by detailed balance with an ideal gas, assuming that every collision sticks with no barrier, on 15 sites a nm². It may react sooner. The adsorbate's atoms vibrate harmonically on a rigid slab, with imaginary modes and those under 50 cm⁻¹ raised to that, which understates the entropy of what is loosely bound.", "°C": [200, 300, 400], "rev-vdW-DF2_zero_point_change_on_adsorbing_eV": 0.04, "free_energy_of_adsorption_at_10_Pa_eV": {"rev-vdW-DF2": [-4.54, -4.24, -3.94], "r²SCAN+rVV10": [-4.92, -4.62, -4.32], "optB88-vdW": [-4.45, -4.15, -3.85], "RPBE": [-3.14, -2.84, -2.54]}, "log10_rate_constant_per_s": {"rev-vdW-DF2": [-44.5, -33.5, -25.7], "r²SCAN+rVV10": [-48.6, -36.8, -28.6], "optB88-vdW": [-43.6, -32.7, -25.1], "RPBE": [-29.6, -21.2, -15.3], "range": [19.0, 15.6, 13.3], "range_without_RPBE": [5.0, 4.1, 3.5]}}, "in_rev-vdW-DF2": {"bonded": "Mo to 7 Mo; F to 1 Mo (×2); O to 2 Mo", "bonds_to_the_slab_Å": {"Mo1–Mo(s)": [2.52, 2.71, 2.79, 2.79, 3.02, 3.09, 3.15], "F2–Mo(s)": [2.05], "F3–Mo(s)": [2.12], "O4–Mo(s)": [2.05, 2.09]}, "own_bonds_Å": {"Mo1–F2": 2.19, "Mo1–F3": 2.06, "Mo1–O4": 1.97}, "bader_charge_e": -1.53, "bader_charges_e": {"Mo1": 0.91, "F2": -0.68, "F3": -0.69, "O4": -1.06}, "work_function_eV": {"clean": 4.27, "with_it": 4.68}, "d_band_centre_of_the_bonded_atoms_when_clean_eV": -0.17, "largest_move_of_a_slab_atom_Å": 0.21, "wavenumbers_cm-1": "104 112 145 154 196 232 278 330 427 429 460 530", "poses_and_their_eV_above_it_on_the_structures_mesh": [["Mo to 7 Mo; F to 1 Mo (×2); O to 2 Mo", 0.0], ["Mo to 7 Mo; F to 1 Mo (×2); O to 1 Mo", 0.25], ["Mo to 7 Mo; F to 2 Mo; F to 1 Mo; O to 1 Mo", 0.45]], "structure_Å": "Mo1 0.00 0.00 1.00; F2 -0.54 1.81 2.10; F3 1.78 -0.09 2.03; O4 -1.91 -0.41 1.21; Mo(s) 0.06 -0.06 -1.52; Mo(s) -2.53 0.44 -0.60; Mo(s) 1.74 1.89 -0.72; Mo(s) 0.89 -2.51 -0.67; Mo(s) -1.61 -2.07 0.06; Mo(s) -0.74 2.47 0.16; Mo(s) 2.59 -0.56 0.13"}, "run_times": ["a search for a fragment's poses with the learned potential PET-MAD (88 atoms): 403 s on 16 vCPUs (AMD EPYC).", "relaxations with a learned potential, and not DFT (88 atoms): 21 s on one shared H100.", "rev-vdW-DF2 relaxation of a slab, 4 runs (84 to 88 atoms): 71 to 557 s each on 16 vCPUs (AMD EPYC, Intel Xeon).", "rev-vdW-DF2 single point on a slab, with a search for lower electronic states, 3 runs (84 to 88 atoms): 55 to 1,728 s each on 16 vCPUs (AMD EPYC, Intel Xeon).", "r²SCAN+rVV10 single point on a slab, with a search for lower electronic states, 2 runs (84 to 88 atoms): 183 to 528 s each on 16 vCPUs (AMD EPYC, Intel Xeon).", "optB88-vdW single point on a slab, with a search for lower electronic states, 2 runs (84 to 88 atoms): 72 to 81 s each on 16 vCPUs (AMD EPYC, Intel Xeon).", "RPBE single point on a slab, with a search for lower electronic states, 2 runs (84 to 88 atoms): 98 to 168 s each on 16 vCPUs (Intel Xeon).", "rev-vdW-DF2 force constants of an adsorbate by finite differences in the DFT code (88 atoms): 1,400 s on 16 vCPUs (Intel Xeon)."]}